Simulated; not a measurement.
{"material": "amorphous SiO₂/largely crystalline HfO₂ with an oxide layer of 75% Ag and 25% C", "family": "dipole layers between amorphous silica and largely crystalline hafnia", "design": {"dopant": "C", "codopant": "Ag", "share": 75}, "added_cations_1e14_per_cm2": {"Ag": 5.44, "C": 1.81}, "method": "Learned potentials made this structure. NEP89 quenched the two films, and PET-MAD relaxed them, and then, with every mass set to 25 u, melted the middle of the stack at 5000 K, held it at 3200 K for 4.5 ps, cooled it to 1400 K in 9 ps and then to 100 K, and relaxed it. r²SCAN at 500 eV (PAW, Γ point, dipole correction) then relaxed it for up to 12 steps, towards 0.12 eV/Å. Atoms tagged 0 stayed where the potentials put them, and those tagged 2 moved as one body. The undoped stacks' and crystalline oxides' values were calculated beforehand in the DFT code, with the same PAW files. A threshold shift is the vacuum step of a blank, which is the same stack with a layer of HfO₂, less this stack's. In trials with C alone, no chain of bonds joined the silica to the hafnia in 12 of 16 cells. The shift of such a cell is that of two separate faces with the oxide between them, and not of a bonded gate stack. About half of the carbon was free CO₂.", "check_against_measurements": "This method missed its check: for six elements, differences between mean shifts were 0.32 V off, where 0.25 was allowed and predicting no change gives 0.44. That supports a large change's direction, and not its size. The other quantities are unchecked. No measured shift was compared for Ag. No measured shift was compared for C.", "limits": "There is no silicon channel, gate metal or fixed charge, and the layer was put at the interface by hand. The potentials have no explicit long-range electrostatics. PET-MAD's energies favour large dipoles more than r²SCAN's do, so it probably exaggerates differences between layers. The slab's free faces can set its gap. The melt's height is fixed by an assumed volume for each oxide, which the added thickness mostly repeats.", "note": "This is one small glass. Its step scatters from glass to glass by 0.6 to 1.2 V, depending on the layer, so only the mean of many is a prediction. A state's shares are as the DFT code divides it among the atoms, and another division would give other shares.", "zero_of_the_shifts": "The blank only adds HfO₂ to HfO₂, which should shift nothing, yet its vacuum step lies 0.26 ± 0.05 V from that of the stack with no layer, for an unknown cause. So the zero of these shifts is unsure by about that much, and those from the blank were mostly more negative than the measured ones.", "threshold_shift_of_all_cells_V": {"mean": -0.906, "standard_error": 0.093, "cells": 125, "mean_from_the_stack_with_no_layer": -0.631}, "r2SCAN": {"vacuum_step_hafnia_less_silica_eV": -0.738, "slab_gap_eV": 2.71, "highest_filled_state_shares": {"O": 0.67, "Si": 0.0, "Hf": 0.03, "C": 0.0, "Ag": 0.3}, "lowest_empty_state_shares": {"O": 0.46, "Si": 0.05, "Hf": 0.03, "C": 0.02, "Ag": 0.44}, "threshold_shift_V": -0.677, "largest_force_left_eV_per_angstrom": 0.104, "dopants": {"Ag": {"effective_coordination_number": 2.4, "oxygen_bond_angstrom": 2.222, "share_of_its_oxygens_on_Si": 0.54, "share_of_its_oxygens_on_Hf": 0.38}, "C": {"effective_coordination_number": 2.49, "oxygen_bond_angstrom": 1.222, "share_of_its_oxygens_on_Si": 0.0, "share_of_its_oxygens_on_Hf": 0.4}}, "Si_O_Si_bridges": 46, "oxygens_on_one_Si": 4, "O_O_bonds": 0}, "structure_from_the_learned_potentials": {"cell_angstrom": [10.5, 10.5, 29.0], "elements": "O O O O O Si Si O Si Si Si O Si Si O O O Si O Si Si O O Si Si Si O O O O O Si O O O O O O O O Si O O O Si O O O O O O O O Si O O O Si Si O Si Si Si O Si O Si O O O O O Hf O O O Hf O Hf O O O O O O O Hf O O O Hf Hf O O O O Hf O O O O O O Hf Hf O Hf O Hf O O Hf O O Hf Hf O O Hf O Hf O Hf O Hf O Hf O O Hf O Hf O O Hf O O O O O O O Hf Hf O C Ag O O O C Ag Ag O Ag Ag O Ag O", "tags": "101011000000111100101101001100010011001110100001010111001011010010110110211222221212112212212221212111111112222111222112211211122212121221211211111111111111111", "positions_angstrom": [[9.885, 7.615, 10.826], [6.463, 9.793, 5.288], [8.504, 6.154, 12.526], [7.145, 3.904, 5.668], [6.106, 5.089, 12.557], [9.361, 0.858, 9.06], [5.062, 9.721, 6.126], [4.737, 3.018, 6.212], [2.286, 0.317, 6.205], [1.471, 7.931, 7.474], [6.609, 5.971, 8.561], [3.157, 4.156, 7.942], [2.123, 5.677, 11.973], [9.663, 6.104, 11.392], [1.217, 8.125, 9.046], [2.792, 4.609, 12.921], [5.326, 6.929, 8.186], [5.747, 4.28, 6.403], [2.663, 7.162, 12.406], [3.699, 2.698, 7.401], [0.366, 8.778, 10.24], [4.944, 3.702, 10.665], [3.79, 0.089, 5.569], [6.38, 4.378, 11.063], [8.681, 3.822, 6.236], [6.807, 9.943, 8.555], [9.984, 10.084, 9.865], [4.21, 8.535, 10.841], [4.597, 8.189, 6.016], [6.177, 4.528, 7.954], [0.676, 4.201, 8.58], [4.074, 2.435, 10.156], [8.748, 3.639, 7.856], [8.982, 10.395, 5.348], [0.481, 5.705, 12.306], [6.691, 5.728, 10.146], [1.889, 9.407, 6.917], [8.011, 6.479, 7.84], [9.765, 2.262, 9.777], [7.707, 0.72, 9.069], [2.144, 4.252, 9.241], [4.516, 2.015, 8.62], [7.565, 3.362, 11.088], [9.978, 0.842, 7.565], [9.97, 1.032, 5.949], [5.452, 10.163, 7.665], [8.366, 7.775, 5.526], [2.511, 2.903, 10.088], [2.732, 6.909, 7.222], [1.518, 9.226, 11.294], [0.962, 0.732, 5.341], [3.444, 9.75, 12.95], [4.091, 1.245, 11.251], [2.923, 8.653, 11.851], [9.45, 2.54, 5.589], [2.49, 1.681, 7.079], [6.401, 7.666, 12.204], [7.912, 9.303, 5.867], [5.781, 8.754, 11.214], [6.583, 8.983, 9.838], [9.066, 6.73, 6.58], [6.962, 6.397, 13.055], [4.341, 6.862, 6.877], [4.889, 5.607, 5.972], [4.523, 0.444, 12.597], [9.337, 5.275, 5.898], [9.71, 3.782, 9.166], [5.902, 10.146, 12.098], [0.046, 7.358, 6.91], [2.26, 5.47, 10.336], [9.464, 5.011, 10.221], [7.828, 9.237, 7.5], [9.568, 9.449, 22.172], [4.038, 5.981, 20.083], [8.886, 8.736, 14.995], [0.181, 0.699, 21.893], [6.899, 7.698, 23.263], [5.748, 2.449, 23.702], [4.308, 2.447, 22.183], [2.94, 9.44, 23.645], [6.341, 8.918, 16.504], [0.496, 5.949, 23.708], [1.828, 5.687, 18.661], [5.748, 5.952, 23.702], [4.155, 3.814, 17.866], [9.423, 2.314, 20.01], [6.9, 4.199, 23.268], [2.939, 5.943, 23.656], [3.856, 9.458, 20.012], [0.181, 4.197, 21.896], [9.565, 2.449, 22.175], [2.869, 7.553, 19.457], [2.903, 0.697, 21.698], [5.428, 4.197, 21.887], [2.94, 2.439, 23.661], [3.82, 8.164, 17.816], [9.567, 5.949, 22.171], [4.255, 2.466, 20.075], [0.496, 2.446, 23.712], [6.648, 9.433, 19.665], [6.674, 6.92, 18.316], [6.617, 0.818, 17.936], [9.968, 4.085, 18.215], [5.628, 2.544, 18.423], [10.457, 6.273, 18.009], [9.251, 9.455, 20.019], [0.057, 9.357, 17.964], [5.43, 7.695, 21.877], [4.311, 5.945, 22.182], [2.906, 7.685, 21.697], [8.187, 2.452, 23.64], [7.899, 7.824, 19.626], [0.659, 7.709, 16.768], [7.002, 3.966, 18.007], [1.648, 7.694, 23.282], [1.646, 4.194, 23.288], [8.156, 4.199, 21.684], [0.929, 8.013, 19.243], [7.475, 7.173, 16.529], [8.156, 0.703, 21.683], [6.897, 0.699, 23.266], [9.102, 6.021, 19.82], [2.952, 0.856, 19.594], [8.187, 9.449, 23.633], [3.091, 4.275, 19.393], [1.794, 2.668, 19.406], [7.962, 0.641, 19.509], [2.904, 4.186, 21.704], [0.497, 9.446, 23.71], [4.313, 9.445, 22.174], [4.143, 0.754, 18.002], [1.648, 0.695, 23.284], [9.332, 0.639, 17.976], [0.184, 7.699, 21.888], [8.287, 4.024, 19.453], [5.748, 9.449, 23.696], [8.188, 5.953, 23.635], [1.457, 1.06, 14.474], [8.158, 7.697, 21.681], [6.947, 2.408, 19.964], [8.894, 8.085, 17.874], [5.426, 0.699, 21.881], [0.18, 2.175, 18.341], [5.302, 9.563, 18.14], [0.752, 10.271, 16.098], [1.016, 0.959, 15.647], [10.198, 5.842, 14.581], [1.265, 0.282, 18.775], [9.115, 5.971, 16.452], [8.92, 0.207, 13.783], [8.909, 9.73, 14.397], [1.975, 2.916, 13.746], [5.677, 10.444, 15.247], [4.887, 1.335, 13.865], [2.586, 8.636, 16.019], [4.747, 3.55, 13.697], [6.884, 6.6, 14.632], [7.309, 1.385, 11.699], [0.821, 2.008, 16.382]]}, "structure_after_r2SCAN": {"cell_angstrom": [10.5, 10.5, 29.0], "elements": "O O O O O Si Si O Si Si Si O Si Si O O O Si O Si Si O O Si Si Si O O O O O Si O O O O O O O O Si O O O Si O O O O O O O O Si O O O Si Si O Si Si Si O Si O Si O O O O O Hf O O O Hf O Hf O O O O O O O Hf O O O Hf Hf O O O O Hf O O O O O O Hf Hf O Hf O Hf O O Hf O O Hf Hf O O Hf O Hf O Hf O Hf O Hf O O Hf O Hf O O Hf O O O O O O O Hf Hf O C Ag O O O C Ag Ag O Ag Ag O Ag O", "tags": "101011000000111100101101001100010011001110100001010111001011010010110110211222221212112212212221212111111112222111222112211211122212121221211211111111111111111", "positions_angstrom": [[9.875, 7.663, 10.798], [6.463, 9.793, 5.288], [8.488, 6.152, 12.406], [7.145, 3.904, 5.668], [6.115, 4.995, 12.504], [9.347, 0.876, 9.053], [5.062, 9.721, 6.126], [4.737, 3.018, 6.212], [2.286, 0.317, 6.205], [1.471, 7.931, 7.474], [6.609, 5.971, 8.561], [3.157, 4.156, 7.942], [2.174, 5.744, 11.873], [9.665, 6.134, 11.314], [1.223, 8.148, 9.043], [2.863, 4.712, 12.839], [5.326, 6.929, 8.186], [5.747, 4.28, 6.403], [2.648, 7.233, 12.346], [3.699, 2.698, 7.401], [0.362, 8.818, 10.222], [4.911, 3.672, 10.652], [3.79, 0.089, 5.569], [6.355, 4.328, 11.012], [8.681, 3.822, 6.236], [6.807, 9.943, 8.555], [9.959, 10.1, 9.847], [4.176, 8.618, 10.792], [4.597, 8.189, 6.016], [6.177, 4.528, 7.954], [0.676, 4.201, 8.58], [4.043, 2.416, 10.148], [8.748, 3.639, 7.856], [8.982, 10.395, 5.348], [0.528, 5.717, 12.139], [6.666, 5.706, 10.133], [1.889, 9.407, 6.917], [8.011, 6.479, 7.84], [9.779, 2.267, 9.771], [7.696, 0.735, 9.048], [2.147, 4.259, 9.224], [4.516, 2.015, 8.62], [7.548, 3.316, 10.939], [9.978, 0.842, 7.565], [9.97, 1.032, 5.949], [5.452, 10.163, 7.665], [8.366, 7.775, 5.526], [2.485, 2.908, 10.078], [2.732, 6.909, 7.222], [1.503, 9.303, 11.27], [0.962, 0.732, 5.341], [3.456, 9.771, 12.966], [4.044, 1.192, 11.196], [2.907, 8.73, 11.818], [9.45, 2.54, 5.589], [2.49, 1.681, 7.079], [6.322, 7.619, 12.136], [7.912, 9.303, 5.867], [5.75, 8.763, 11.188], [6.586, 8.982, 9.829], [9.066, 6.73, 6.58], [6.946, 6.334, 12.923], [4.341, 6.862, 6.877], [4.889, 5.607, 5.972], [4.527, 0.479, 12.574], [9.337, 5.275, 5.898], [9.705, 3.784, 9.159], [5.89, 10.145, 12.079], [0.046, 7.358, 6.91], [2.339, 5.516, 10.248], [9.431, 5.046, 10.15], [7.828, 9.237, 7.5], [10.013, 9.53, 21.603], [4.472, 6.046, 19.508], [9.138, 8.485, 14.311], [0.626, 0.78, 21.323], [7.344, 7.779, 22.694], [6.193, 2.53, 23.133], [4.754, 2.528, 21.613], [3.385, 9.521, 23.076], [6.797, 8.959, 16.073], [0.941, 6.03, 23.139], [2.293, 5.743, 18.078], [6.194, 6.033, 23.133], [4.594, 3.883, 17.232], [9.871, 2.382, 19.435], [7.345, 4.28, 22.699], [3.384, 6.024, 23.087], [4.297, 9.526, 19.442], [0.626, 4.278, 21.326], [10.01, 2.53, 21.606], [3.29, 7.609, 18.889], [3.348, 0.778, 21.128], [5.874, 4.278, 21.317], [3.385, 2.52, 23.092], [4.212, 8.242, 17.25], [10.012, 6.03, 21.602], [4.701, 2.554, 19.489], [0.941, 2.527, 23.143], [7.092, 9.541, 19.142], [7.041, 6.938, 17.98], [7.042, 0.897, 17.38], [10.437, 4.139, 17.672], [6.08, 2.628, 17.845], [10.897, 6.32, 17.52], [9.712, 9.553, 19.458], [0.436, 9.408, 17.393], [5.875, 7.776, 21.308], [4.756, 6.026, 21.612], [3.351, 7.766, 21.127], [8.632, 2.533, 23.071], [8.333, 7.932, 19.112], [1.031, 7.714, 16.189], [7.456, 4.05, 17.426], [2.093, 7.775, 22.712], [2.092, 4.275, 22.719], [8.601, 4.28, 21.114], [1.343, 8.04, 18.654], [7.769, 7.132, 16.17], [8.601, 0.784, 21.114], [7.342, 0.78, 22.696], [9.566, 6.098, 19.286], [3.364, 0.934, 19.016], [8.632, 9.53, 23.064], [3.555, 4.343, 18.796], [2.253, 2.732, 18.786], [8.399, 0.728, 18.954], [3.349, 4.267, 21.135], [0.942, 9.527, 23.14], [4.758, 9.526, 21.605], [4.565, 0.821, 17.448], [2.094, 0.776, 22.714], [9.747, 0.715, 17.419], [0.629, 7.78, 21.318], [8.74, 4.107, 18.879], [6.194, 9.53, 23.126], [8.633, 6.034, 23.066], [1.19, 1.068, 13.738], [8.603, 7.778, 21.111], [7.392, 2.508, 19.391], [9.261, 8.18, 17.336], [5.872, 0.78, 21.311], [0.62, 2.224, 17.755], [5.696, 9.626, 17.646], [0.913, 10.246, 15.469], [1.09, 0.93, 14.988], [10.681, 5.888, 14.378], [1.697, 0.325, 18.17], [9.419, 5.982, 16.093], [8.938, 0.064, 13.298], [9.046, 9.533, 13.816], [1.905, 2.943, 13.245], [6.147, 10.628, 14.945], [4.938, 1.447, 13.758], [2.972, 8.535, 15.366], [4.611, 3.714, 14.042], [6.869, 6.494, 14.493], [7.309, 1.41, 11.726], [1.175, 1.964, 15.776]]}, "run_times": ["melt and quench of 2 cells with the learned potential PET-MAD, 64 runs (159 atoms): 2,135 to 7,452 s each on 4 vCPUs (AMD EPYC, Intel Xeon).", "r²SCAN relaxation, 126 runs (159 atoms): 114 to 886 s each on 16 vCPUs (AMD EPYC, Intel Xeon).", "HSE06 single point, 4 runs (159 atoms): 567 to 666 s each on 16 vCPUs (AMD EPYC, Intel Xeon)."]}